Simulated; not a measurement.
{"formula": "PaTc2Ga", "space_group": "P4/mmm", "property": "Bader charges", "method": {"name": "r²SCAN, with Bader's analysis of the density", "program": "our DFT code", "known_error": "In our tests on over 100 crystals, our DFT code's and VASP's mean charges of an element differed by 0.01 e in the median, and by about 0.3 e at most, in perchlorates, where our DFT code's match a calculation with all the electrons."}, "notes": ["A Bader charge is not an oxidation state: in a salt it's usually smaller, and in an alloy it also counts how the atoms share the space.", "Our own script averages the atoms' charges, and gives any maximum of the density on a bond between two like atoms of a non-metal or metalloid to those atoms.", "Electrons between the atoms, as in an electride, count as an atom's unless the density has a maximum there.", "The values leave out spin–orbit coupling.", "The remaining notes are on the crystal's structure and ground state.", "Few compounds of Pa have been made, so a missing competing phase is likelier than usual.", "DFT can miss strong correlation in the 5f bands of protactinium, so the real states at the Fermi level may be quite different."], "caution": "The crystal's structure or ground state is in some doubt; see the notes after the results.", "values": {"mean_charges_e": {"Pa": 1.08, "Tc": -0.48, "Ga": -0.12}, "mean_basin_volumes_Å3": {"Pa": 18.2, "Tc": 17.3, "Ga": 14.6}}, "structure": {"cell": {"a": 4.374, "c": 3.517}, "sites": [["Pa", "1a", 0, 0, 0], ["Tc", "2e", 0, 0.5, 0.5], ["Ga", "1c", 0.5, 0.5, 0]], "relaxed_in": "r²SCAN", "starting_structure": "a calculated one from the Open Quantum Materials Database"}, "ground_state": {"method": "r²SCAN", "program": "our DFT code", "energy_above_hull_meV_per_atom": 20, "magnetic_order": "none", "kind_of_order_is_decided_in_this_method": false}, "notes_on_the_results": {"notes": ["The remaining notes are on the crystal's structure and ground state.", "The magnetic order is undecided, since the lowest states are too close to rank with confidence."]}, "run_times": {"this_property": ["Our DFT code, r²SCAN single point with Bader charges (4 atoms, 3,146 k-points): 18 s on 4 vCPUs (AMD EPYC)."]}}